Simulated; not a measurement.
{"conductor": "Rh (fcc)", "boundary": "Σ7 (321)[-111] symmetric tilt boundary", "disorientation_deg": 38.2, "guest": "Mg", "series": ["The resistance that guests add to the Σ7 (321)[-111] symmetric tilt boundary of Rh (fcc)", "The resistance that Mg adds to conductors' grain boundaries"], "method": "Landauer transmission at zero bias between two semi-infinite perfect crystals, from plane-wave PAW DFT in our DFT code, in r²SCAN, PBEsol and LAK (the meta-GGA of Lebeda, Aschebrock and Kümmel), all on one structure. The junction's potential comes from a slab of 96 atoms, with about 15 Å or more of each crystal, k-points that span 38 Å or more, a Gaussian smearing of 0.1 eV and no search for lower electronic states. Each crystal's potential comes from a bulk run of its own. The plane waves fade out smoothly around 450 eV in r²SCAN, 360 eV in PBEsol and 570 eV in LAK. The conductance per area, G, is averaged over the electrons' energies at 300 K, with the atoms at rest, and is summed over 423 inequivalent k-points in r²SCAN, which the program refined. With G₁ and G₂ the perfect crystals' ballistic conductances, the specific resistance is 1/G − (1/G₁ + 1/G₂)/2, a formula that takes the arriving electrons' directions to be randomised. 1 fΩ m² is 10⁻¹⁵ Ω m². Those sizes and methods are of the cell with 3.7 guests per nm². The clean boundary has the same cutoffs, in its own repeat.", "structure_found_by": "The clean boundary is flat, ordered and at 0 K. 1,778 trials on interatomic potentials, ranked by the learned potential PET-MAD, proposed its forms. r²SCAN relaxed the best in a periodic bicrystal, whose boundaries are about 12 Å apart, and this is the lowest that ended soundly, or the simplest that ties with it. It was then set between two perfect crystals at r²SCAN's lattice, which were held at the offset of that bicrystal's grains, and r²SCAN relaxed the 19 Å between them again, in a slab with about 7 Å or more of each. At 1.23 guests per nm², a learned potential proposed the guest's sites, r²SCAN relaxed 6 of them, and the lowest sound one was taken. Each denser cell starts from that site in a smaller repeat, with no new search, so it needn't be the lowest form at its coverage, and whether it would form wasn't calculated. Every cell was relaxed as a bicrystal with guests at one of its two boundaries, whose grains could part and slide, and then between perfect crystals as the clean one was. The guests are an ordered array, and not a random one. The dilute guest had no moment over 0.1 μB, so no cell has spin.", "tests": "On 15 ordered grain boundaries in 11 conductors, 25 Å of each crystal in the slab changed the resistance by at most 0.5%. Relaxing a region about 10 Å thicker around each of those boundaries changed its resistance by at most 2%. As a second code, SIESTA with TBtrans repeated 200 of our smaller ordered boundaries in PBEsol, on the same structures and by the same formula. Of those, 95 had a guest, and 183 were drawn at random. It gave no result on 2 more. Our DFT code's whole resistance differed from SIESTA's by a median 1.3%, and by at most 20%. In seven null tests, in which the guest was the host's own atom in a shaken supercell, the resistance came within 1.5% of the clean boundary's, and our margin for a real change is twice that. Without the refined run, what the guests add in the main method moved by a median 0.2% of the clean boundary's resistance, and by at most 3%, in 51 cells of 19 cases. A null test at copper's coherent twin was then 3.6% off, so without that run the margin is 7% at a boundary that reflects under a tenth.", "lab_check": "We found no usable measurement of what a known amount of an impurity adds to a boundary's resistance. On elemental metals' clean boundaries this method missed its lab check, as in earlier studies, since real polycrystals resisted up to several times as much.", "the_dilute_site": {"about": "In r²SCAN, PBEsol and RPBE, on r²SCAN's structures, scaled to each method's lattice, at a fixed length and at 0 K. A negative energy favours the boundary over the guest's lowest site in the bulk. In 20 tests, twice the area moved such an energy by about 0.04 eV on average (3 to 6% of the mean size), and by 0.2 eV at most. The lab check above isn't of these energies.", "sort": "in place of Rh", "distance_from_the_boundary's_plane_A": 1.79, "segregation_energy_eV": {"r²SCAN": -0.18, "PBEsol": -0.21, "RPBE": -0.19}}, "by_coverage": [{"guests_per_nm2": 1.23, "guests'_spacing_along_their_rows_and_between_those_A": [8.5, 9.6], "doubts": ["Some of these results are doubtful; see the notes after them."], "results": {"r²SCAN": {"specific_resistance_fOhm_m2": 0.535, "conductance_per_fOhm_m2": 1.033, "perfect_crystal's_ballistic_conductance_per_fOhm_m2": 2.31, "percent_of_channels_reflected": 55.3, "program's_estimate_of_the_k_sum's_error_in_the_conductance_percent": 0.9}, "PBEsol": {"specific_resistance_fOhm_m2": 0.539, "conductance_per_fOhm_m2": 1.026, "perfect_crystal's_ballistic_conductance_per_fOhm_m2": 2.3, "percent_of_channels_reflected": 55.3, "program's_estimate_of_the_k_sum's_error_in_the_conductance_percent": 0.9}, "LAK": {"specific_resistance_fOhm_m2": 0.526, "conductance_per_fOhm_m2": 1.046, "perfect_crystal's_ballistic_conductance_per_fOhm_m2": 2.33, "percent_of_channels_reflected": 55.1, "program's_estimate_of_the_k_sum's_error_in_the_conductance_percent": 0.7}}, "clean_boundary's_specific_resistance_fOhm_m2": {"r²SCAN": 0.503, "PBEsol": 0.507, "LAK": 0.495}, "added_resistance_fOhm_m2": {"r²SCAN": 0.032, "PBEsol": 0.033, "LAK": 0.032}, "added_as_percent_of_the_clean": {"r²SCAN": 6, "PBEsol": 6, "LAK": 6}, "agreement": "All 3 methods with a value have it raise the resistance, by 6%.", "in_r²SCAN": {"guest's_neighbours_within_1.25_times_its_shortest_bonds_A": {"Rh": [2.67, 2.67, 2.67, 2.71, 2.73, 2.74, 2.76, 2.77, 2.81, 2.82, 2.89, 3.02]}, "widening_over_the_clean_boundary_A": 0.02, "grains'_slide_from_the_start_A": 0.09, "largest_change_in_a_distance_under_3.5_A_from_the_start_A": 0.06, "guest's_Bader_charge_e": 1.62}, "notes_on_the_results": {"doubts": ["In r²SCAN and PBEsol and LAK this cell or the clean one lacks the second, refined self-consistent run, so their difference is less sure."]}}, {"guests_per_nm2": 3.7, "guests'_spacing_along_their_rows_and_between_those_A": [4.7, 5.8], "doubts": ["Some of these results are doubtful; see the notes after them."], "results": {"r²SCAN": {"specific_resistance_fOhm_m2": 0.656, "conductance_per_fOhm_m2": 0.919, "perfect_crystal's_ballistic_conductance_per_fOhm_m2": 2.31, "percent_of_channels_reflected": 60.3, "program's_estimate_of_the_k_sum's_error_in_the_conductance_percent": 0.8}, "PBEsol": {"specific_resistance_fOhm_m2": 0.657, "conductance_per_fOhm_m2": 0.9149, "perfect_crystal's_ballistic_conductance_per_fOhm_m2": 2.29, "percent_of_channels_reflected": 60.1, "program's_estimate_of_the_k_sum's_error_in_the_conductance_percent": 0.8}, "LAK": {"specific_resistance_fOhm_m2": 0.65, "conductance_per_fOhm_m2": 0.9258, "perfect_crystal's_ballistic_conductance_per_fOhm_m2": 2.33, "percent_of_channels_reflected": 60.2, "program's_estimate_of_the_k_sum's_error_in_the_conductance_percent": 0.8}}, "clean_boundary's_specific_resistance_fOhm_m2": {"r²SCAN": 0.503, "PBEsol": 0.507, "LAK": 0.495}, "added_resistance_fOhm_m2": {"r²SCAN": 0.152, "PBEsol": 0.151, "LAK": 0.156}, "added_as_percent_of_the_clean": {"r²SCAN": 30, "PBEsol": 30, "LAK": 32}, "agreement": "All 3 methods with a value have it raise the resistance, by 30% to 32%.", "in_r²SCAN": {"guest's_neighbours_within_1.25_times_its_shortest_bonds_A": {"Rh": [2.64, 2.66, 2.69, 2.71, 2.75, 2.79, 2.81, 2.82, 2.9, 2.93, 2.95, 3.0]}, "widening_over_the_clean_boundary_A": 0.1, "grains'_slide_from_the_start_A": 0.44, "largest_change_in_a_distance_under_3.5_A_from_the_start_A": 0.3, "guest's_Bader_charge_e": 1.62}, "notes_on_the_results": {"doubts": ["From its start at the searched site the grains slid by 0.4 Å, and neighbours' distances changed by up to 0.3 Å. So the boundary has changed its form, and the added resistance includes that.", "In r²SCAN and PBEsol and LAK this cell or the clean one lacks the second, refined self-consistent run, so their difference is less sure."]}}], "the_boundary": {"about": "In r²SCAN, for the clean boundary in the periodic bicrystal. A bond joins atoms within 3.24 Å. An atom is disturbed if its neighbours lie, as a root mean square, over a tenth of the shortest bond from their places in either grain.", "lattice_constants_A": [3.801, 3.801, 3.801], "energy_J_m2": 1.349, "excess_volume_A3_per_A2": 0.25, "repeat's_area_A2": 27.0, "the_boundary's_plane_is": "a glide plane", "disturbed_atoms_per_nm2": 37.0, "net_bonds_missing_per_nm2": 22.2, "shortest_distances_A": {"bicrystal": {"Rh–Rh": 2.48}, "bulk": {"Rh–Rh": 2.69}}}, "structure_at_3.7_guests_per_nm2": {"guest's_place_among_the_atoms_between_counted_from_0": 14, "repeat_in_the_plane_A": [[4.3886, 4.1051, 0.0], [-2.1943, 4.1051, 0.0]], "lower_crystal": {"fills_the_heights_below_A": 3.167, "vectors_A": [[-2.1943, 4.1051, 0.0], [-4.3886, -4.1051, 0.0], [0.0, -2.639, 0.5079]], "atoms_A": [["Rh", 0.554, 3.369, 5.96]]}, "atoms_between_A": [["Rh", 0.552, 4.252, 3.411], ["Rh", 0.548, 1.607, 3.932], ["Rh", -1.637, 3.085, 4.447], ["Rh", 2.746, 4.547, 4.946], ["Rh", 0.552, 6.014, 5.434], ["Rh", 0.558, 3.373, 5.946], ["Rh", 0.557, 0.726, 6.475], ["Rh", 2.75, 6.31, 6.969], ["Rh", 2.735, 3.65, 7.481], ["Rh", 0.564, 5.12, 7.991], ["Rh", 0.585, 2.5, 8.502], ["Rh", -1.621, 3.948, 9.036], ["Rh", 2.793, 5.425, 9.475], ["Rh", 2.734, 2.817, 9.972], ["Mg", 0.544, 4.339, 10.784], ["Rh", 0.498, 1.707, 11.005], ["Rh", 2.524, 6.862, 11.621], ["Rh", 2.884, 4.443, 12.045], ["Rh", -0.964, 4.566, 13.074], ["Rh", 1.153, 2.997, 13.336], ["Rh", 1.276, 5.741, 13.781], ["Rh", 3.419, 4.218, 14.521], ["Rh", -0.983, 2.752, 14.941], ["Rh", 1.22, 1.332, 15.464], ["Rh", 1.22, 3.963, 15.938], ["Rh", 1.214, 6.571, 16.461], ["Rh", 3.406, 5.127, 16.995], ["Rh", -0.98, 3.667, 17.475], ["Rh", 1.214, 2.205, 17.992], ["Rh", 1.219, 4.838, 18.495], ["Rh", 3.402, 3.369, 19.012], ["Rh", -0.983, 1.91, 19.517], ["Rh", -0.982, 4.544, 20.007], ["Rh", 1.211, 3.076, 20.535], ["Rh", 1.208, 5.713, 21.031], ["Rh", 3.407, 4.249, 21.546]], "upper_crystal": {"fills_the_heights_above_A": 21.798, "vectors_A": [[2.1943, -4.1051, 0.0], [4.3886, 4.1051, 0.0], [0.0, 2.639, 0.5079]], "atoms_A": [["Rh", 1.214, 7.471, 19.005]]}}, "run_times": ["r²SCAN relaxation between two leads, in our DFT code (64 atoms): 12 s on one H200.", "r²SCAN relaxation of a bicrystal and its third vector, in our DFT code (144 atoms): 15 s on one H100.", "r²SCAN relaxation of a bicrystal and its third vector, in our DFT code (144 atoms): 113 s on 32 vCPUs (Intel Xeon).", "r²SCAN relaxation between two leads, in our DFT code, 2 runs (64 to 192 atoms): 91 to 732 s each on 32 vCPUs (AMD EPYC, AMD EPYC 9755).", "r²SCAN transmission in our DFT code, 3 runs (96 to 288 atoms): 62 to 370 s each on one H100.", "PBEsol transmission in our DFT code, 2 runs (96 to 288 atoms): 65 to 323 s each on one H100.", "LAK transmission in our DFT code, 2 runs (96 to 288 atoms): 93 to 439 s each on one H100.", "PBEsol transmission in our DFT code (96 atoms): 1,004 s on 32 vCPUs (Intel Xeon).", "LAK transmission in our DFT code (96 atoms): 832 s on 32 vCPUs (Intel Xeon).", "r²SCAN relaxation of a bicrystal and its third vector, in our DFT code, 2 runs (48 atoms): 108 to 133 s each on 16 vCPUs (AMD EPYC 9755, Intel Xeon)."]}